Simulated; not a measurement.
{"what": "the Si 2p and O 1s XPS lines at a defect", "defect": "interstitial H", "place": "0.0 Å into the amorphous Si₄O₅N₂ from interface 1, Si(001) under Si₄O₅N₂", "stack": "Si₄O₅N₂ on Si(001)", "series": ["XPS lines: interstitial H in a stack of Si₄O₅N₂ on Si(001), by its depth at interface 1, Si(001) under Si₄O₅N₂"], "model": "The clean cell has 236 atoms and is 11.5 × 11.5 Å in the plane. It repeats 18 Å of Si and 11 Å of amorphous Si₄O₅N₂, with no vacuum. In the plane the Si has r²SCAN's lattice constant (a = 5.444 Å). The film is one small, fully bonded network of about 2.4 g/cm³, which stands in for the glass. The channel's atoms with one, two and three bonds to O or N number 4, 4 and 1 at interface 1, and 4, 5 and 3 at interface 2. The cell is one of 48 networks that were annealed by switching bonds under a model of springs, with six H atoms on chosen sorts of site. The learned potential PET-MAD relaxed the lowest, and r²SCAN chose among eight for a low energy, a clean gap, a small field in the channel and a usual density. The cell was aged until 47 anneals and pushes with PET-MAD proposed nothing that r²SCAN put 0.01 eV lower. r²SCAN then relaxed its atoms and its period. A real interface has many local structures, and this is only one.", "method": "XPS binding energies by ΔSCF in VASP 6.6.1, with plane waves to 420 eV and PAW potentials, in the screened hybrid HSE06, the meta-GGA r²SCAN and the GGA PBEsol, each self-consistent. A binding energy is the total energy with one core electron taken from one atom, less the ground state's, with the atoms held. The valence electrons relax about the hole. The hole is spherical and has no spin, and the other core electrons are frozen, so there are no multiplets, spin–orbit splittings, satellites or widths. The structures were relaxed beforehand in our DFT code's HSE06. The runs have the one k-point (¼, ¼, ¼). The electron leaves the cell, and the hole's periodic images are removed by this study's own solution of Komsa and Pasquarello's model, with the layers' calculated optical permittivities. That leaves a lone hole at its nearest interface, with the thick layer on each side going on for ever, and with any layer of under 8.5 Å between them as it is. No layer has free carriers. The defect has the lowest form that a search found near its site, from starts that were built by rule or proposed by learned potentials. It's named as it was built, and its bonds show what it became. Only a few of the added and near atoms have a hole. Most near ones were picked for a bond to an added atom or for the largest change of their potential in our DFT code, so they aren't typical. Each charge has the spin that a search for lower electronic states found in our DFT code, and keeps it with the hole. Of the charges that stayed at the defect, those given are up to three that HSE06 has lowest as the Fermi level crosses the gap of Si, with the one at its top, and the neutral one of a bare O vacancy. None under −4 was tried, and those over +4 only for some impurities and added protons. The defect's own images are removed by that model too, with static permittivities, and its cell is lined up with the clean stack at the far atoms. The PAW files are H, N, O and Si_GW. VASP's warning from BRMIX comes once, as a charged cell's run starts from neutral atoms' densities, and is harmless there. Where mixing didn't settle, a run went on by direct minimisation, and any error from FEXCP is that first try's.", "known_errors": "Against measurements, this study's HSE06 values (r²SCAN's at metals) were off on average by 0.32 eV (28.4%) in 55 shifts of atoms at interfaces or defects (with the right sign in 50 of the 51 of 0.3 eV or more), 0.33 eV (12.1%) in 16 shifts between layers (with the right sign in 16 of the 16 of 0.3 eV or more) and 0.42 eV (42% of a typical shift of 1 eV) in 38 lines counted from another element's or from a metal's Fermi level. Our marks are 25% with nine right signs in ten for each of the first two groups, and 0.5 eV for the third. By those, the first misses. Without GeO₂'s values, whose miss led us to change Ge's PAW file, the first group was 0.29 eV (26.6%) off, and the first misses. 49 more measured values have no calculated one. A measured peak's assignment to a bonding is itself often inferred, and some were measured on another shell, as Ga's and Ge's 3d. Of the shifts in the first two groups, Si's 36 were 0.20 eV (10.8%) off; O's 12 were 0.50 eV (32.1%) off. As a test of the frozen core, HSE06's shifts between gas molecules were set against all-electron ΔSCF in PySCF: Si 2p was, on average over 5 shifts, 0.26 eV (12%) too large; O 1s was, on average over 15 shifts, 0.02 eV (1%) off. In r²SCAN, a cell of twice the area moved six shifts in three clean stacks by up to 0.04 eV (4% of a shift of 1 eV), and a 4 × 4 mesh of k-points by up to 0.01. A shift between two layers includes this model's interface dipole. Its error can only be judged from the band offsets, which have the functional's own error too. Over this study's defects the size checks average 0.02, 0.03 and 0.07 eV at charges 0, ±1 and ±2 (about 9, 3 and 6% of the initial-state changes), though far-reaching forms have none. At ±3 and ±4, where few have one, the correction for the defect's images averages 0.4 eV (25%). No higher charge has one, so those are the least sure. ", "notes": ["With the defect in charge +1, O199 lies 1.9 Å from its own site in the clean stack; 4 bonds beyond the defect's own atoms have formed or broken, so the changes include a rearrangement of the stack.", "With the defect in charge 0, O199 lies 1.5 Å from its own site in the clean stack.", "An unpaired electron splits the lines of the atoms that it lies on, and the values are of the mean."], "conventions": "A shift is positive where the binding energy is higher, and counts from a layer's mean line in the clean stack: Si 2p from that of the Si and O 1s from that of the amorphous Si₄O₅N₂. A mean line is that of the layer's regular inner atoms, with their mean initial state and the mean screening of up to three of them. A shift's initial-state part is that of the core's Kohn–Sham level in the ground state, and its final-state part is the rest, which comes from how the hole is screened. Each binding energy is calculated as a difference from the same line in a gas, and put on an absolute scale by the measured Si 2p at 107.3 eV in SiH₄ (as given in Ozaki, arXiv:1607.05544, 2016) and O 1s at 539.9 eV in H₂O (as given in Huang, J. Chem. Theory Comput., 20, 7990, 2024). A shift uses no measured value. The valence edge of Si is its bulk's, at the layer's middle in the clean stack, in each functional's own bands, and a crystal's includes spin–orbit coupling. Its distance from this cell's last filled level is our DFT code's, with r²SCAN's for PBEsol. A measurement from the Fermi level is higher by that level's height over the edge. An IAO charge is an atom's charge in our DFT code's intrinsic atomic orbitals, in HSE06, without the hole. Atoms keep their numbers in the clean stack. A depth counts from the plane that divides two layers, which an interface's own atoms can lie on either side of. Both interfaces are Si(001) under Si₄O₅N₂. Added atoms follow the last. A change is an atom's binding energy with the defect, less its own in the clean stack. Places in Å count from the defect's centre, with z across the layers. A size check is what a cell of twice the area, relaxed again, would add to a line's initial-state part, going by the potential at that atom in our DFT code's HSE06. The values don't include it.", "mean_lines_of_the_clean_stack": [{"line": "Si 2p", "layer": "Si", "inner_atoms": 81, "of_which_a_hole_counts_in_the_mean": 1, "shift_eV": "the zero", "Si 2p binding energy from the valence edge of Si, eV": {"HSE06": 99.16, "r²SCAN": 99.3, "PBEsol": 99.62}, "standard_deviation_of_their_initial_state_shifts_in_PBEsol_eV": 0.12, "slope_of_the_layer's_initial_state_shifts_along_z_in_PBEsol_eV_per_nm": 0.03, "part of the line that is screening by the other layers, in the continuum model, eV": 0.02}, {"line": "Si 2p", "layer": "amorphous Si₄O₅N₂", "inner_atoms": 14, "of_which_a_hole_counts_in_the_mean": 3, "shift_eV": {"HSE06": 3.64, "r²SCAN": 3.76, "PBEsol": 3.39}, "Si 2p binding energy from the valence edge of Si, eV": {"HSE06": 102.8, "r²SCAN": 103.06, "PBEsol": 103.01}, "standard_deviation_of_their_initial_state_shifts_in_PBEsol_eV": 0.24, "slope_of_the_layer's_initial_state_shifts_along_z_in_PBEsol_eV_per_nm": -0.26, "part of the line that is screening by the other layers, in the continuum model, eV": -0.2}, {"line": "O 1s", "layer": "amorphous Si₄O₅N₂", "inner_atoms": 17, "of_which_a_hole_counts_in_the_mean": 3, "shift_eV": "the zero", "O 1s binding energy from the valence edge of Si, eV": {"HSE06": 532.01, "r²SCAN": 532.35, "PBEsol": 532.5}, "standard_deviation_of_their_initial_state_shifts_in_PBEsol_eV": 0.14, "slope_of_the_layer's_initial_state_shifts_along_z_in_PBEsol_eV_per_nm": -0.26, "part of the line that is screening by the other layers, in the continuum model, eV": -0.19}], "the_same_atoms_in_the_clean_stack": [{"atom": "Si115", "place": "1.2 Å into the Si from interface 1", "bonds_angstrom": {"O199": 1.689, "N136": 1.717, "Si106": 2.271, "Si100": 2.414}, "iao_charge": 0.95, "Si 2p shift, eV": {"HSE06": 1.42, "r²SCAN": 1.46, "PBEsol": 1.28}, "parts_of_PBEsol's_shift_eV": {"initial_state": 0.77, "final_state": 0.51}}, {"atom": "O199", "place": "0.2 Å into the Si from interface 1", "bonds_angstrom": {"Si182": 1.635, "Si115": 1.689}, "bond_angles_degrees": [140], "iao_charge": -0.89, "O 1s shift, eV": {"HSE06": -0.79, "r²SCAN": -0.81, "PBEsol": -0.79}, "parts_of_PBEsol's_shift_eV": {"initial_state": 0.18, "final_state": -0.97}}], "with_the_defect": [{"charge": "+1", "net_spin_moment_mu_B": 0, "Fermi levels at which our DFT code's HSE06 has it lowest of the charges that stayed at the defect, in eV over the valence edge of Si where that layer comes nearest, in a gap of 1.13 eV": [0.0, 0.42], "place": "0.1 Å into the Si from interface 1", "new_bonds_angstrom": {"Si108–O199": 1.93, "Si115–H237": 1.48, "Si117–O199": 1.77}, "broken_bonds_angstrom": {"Si108–Si117": 3.11, "Si115–O199": 3.54}, "atoms_with_a_hole": [{"atom": "Si115", "which": "bonded to the added H", "place": "1.3 Å into the Si from interface 1", "bonds_angstrom": {"H237": 1.478, "N136": 1.707, "Si100": 2.32, "Si106": 2.333}, "iao_charge": 0.58, "Si 2p shift, eV": {"HSE06": 0.79, "r²SCAN": 0.83, "PBEsol": 0.67}, "parts_of_PBEsol's_shift_eV": {"initial_state": 0.18, "final_state": 0.49}, "change_eV": {"HSE06": -0.63, "r²SCAN": -0.63, "PBEsol": -0.61}, "parts_of_PBEsol's_change_eV": {"initial_state": -0.59, "final_state": -0.02}, "size_check_eV": -0.04}, {"atom": "O199", "which": "2.6 Å from the defect's centre", "place": "0.6 Å into the Si from interface 1", "bonds_angstrom": {"Si117": 1.768, "Si182": 1.792, "Si108": 1.933}, "bond_angles_degrees": [114, 114, 130], "iao_charge": -0.81, "O 1s shift, eV": {"HSE06": 1.17, "r²SCAN": 0.99, "PBEsol": 0.81}, "parts_of_PBEsol's_shift_eV": {"initial_state": 2.37, "final_state": -1.56}, "change_eV": {"HSE06": 1.96, "r²SCAN": 1.8, "PBEsol": 1.6}, "parts_of_PBEsol's_change_eV": {"initial_state": 2.19, "final_state": -0.59}, "size_check_eV": -0.01}], "near_atoms_angstrom": {"H237": [0.0, 0.0, 0.0], "Si115": [0.17, 0.91, -1.15], "O213": [0.99, -1.88, 0.85], "N136": [0.12, 2.48, -0.49], "O199": [-1.27, -2.25, -0.5], "Si182": [-2.34, -1.21, 0.5], "O205": [-2.7, 0.3, 0.11], "O188": [-1.67, -1.26, 1.95], "Si117": [0.3, -2.95, -0.13], "Si106": [-1.64, 0.74, -2.61], "Si100": [2.24, 0.64, -2.16], "Si178": [0.46, 2.99, 1.09], "Si157": [1.63, -1.72, 2.35], "O202": [0.93, -0.53, 3.17], "O231": [1.86, 2.38, 1.61], "N128": [-0.75, 2.82, 2.26], "Si114": [-3.39, 1.14, -1.18]}, "PBEsol's initial-state changes of the near atoms' lines, with no hole, eV": {"Si115 2p": -0.59, "O213 1s": 0.53, "N136 1s": 0.05, "O199 1s": 2.19, "Si182 2p": 0.85, "O205 1s": 0.64, "O188 1s": 0.66, "Si117 2p": 1.02, "Si106 2p": 0.33, "Si100 2p": 0.0, "Si178 2p": 0.25, "Si157 2p": 0.26, "O202 1s": 0.37, "O231 1s": 0.2, "N128 1s": 0.24, "Si114 2p": 0.38}}, {"charge": "0", "net_spin_moment_mu_B": 1, "hirshfeld_spins_in_dft's_HSE06": {"Si108": 0.48}, "Fermi levels at which our DFT code's HSE06 has it lowest of the charges that stayed at the defect, in eV over the valence edge of Si where that layer comes nearest, in a gap of 1.13 eV": [0.42, 0.62], "place": "at interface 1", "new_bonds_angstrom": {"Si115–H237": 1.47, "Si117–O199": 1.67}, "broken_bonds_angstrom": {"Si108–Si117": 3.11, "Si115–O199": 3.25}, "atoms_with_a_hole": [{"atom": "Si115", "which": "bonded to the added H", "place": "1.2 Å into the Si from interface 1", "bonds_angstrom": {"H237": 1.473, "N136": 1.708, "Si100": 2.325, "Si106": 2.345}, "iao_charge": 0.58, "Si 2p shift, eV": {"HSE06": 0.44, "r²SCAN": 0.5, "PBEsol": 0.38}, "parts_of_PBEsol's_shift_eV": {"initial_state": -0.13, "final_state": 0.51}, "change_eV": {"HSE06": -0.98, "r²SCAN": -0.96, "PBEsol": -0.91}, "parts_of_PBEsol's_change_eV": {"initial_state": -0.9, "final_state": -0.01}, "size_check_eV": -0.07}, {"atom": "O199", "which": "2.4 Å from the defect's centre", "place": "0.4 Å into the Si from interface 1", "bonds_angstrom": {"Si182": 1.646, "Si117": 1.673}, "bond_angles_degrees": [143], "iao_charge": -0.9, "O 1s shift, eV": {"HSE06": -0.45, "r²SCAN": -0.51, "PBEsol": -0.55}, "parts_of_PBEsol's_shift_eV": {"initial_state": 0.52, "final_state": -1.07}, "change_eV": {"HSE06": 0.34, "r²SCAN": 0.3, "PBEsol": 0.24}, "parts_of_PBEsol's_change_eV": {"initial_state": 0.34, "final_state": -0.1}, "size_check_eV": 0.0}], "near_atoms_angstrom": {"H237": [0.0, 0.0, 0.0], "Si115": [0.08, 0.8, -1.24], "O213": [0.99, -2.01, 0.73], "O199": [-1.29, -2.03, -0.39], "N136": [0.01, 2.4, -0.66], "Si182": [-2.43, -1.23, 0.48], "O205": [-2.89, 0.27, 0.1], "Si117": [0.1, -2.96, -0.24], "O188": [-1.89, -1.2, 2.0], "Si178": [0.34, 2.93, 0.91], "Si100": [2.12, 0.5, -2.31], "Si106": [-1.75, 0.49, -2.67], "O202": [0.82, -0.68, 3.06], "O231": [1.75, 2.31, 1.44], "Si157": [1.55, -1.85, 2.24], "N128": [-0.86, 2.74, 2.09], "Si114": [-3.51, 1.0, -1.27]}, "PBEsol's initial-state changes of the near atoms' lines, with no hole, eV": {"Si115 2p": -0.9, "O213 1s": -0.15, "O199 1s": 0.34, "N136 1s": -0.24, "Si182 2p": -0.06, "O205 1s": 0.11, "Si117 2p": 0.39, "O188 1s": 0.02, "Si178 2p": 0.03, "Si100 2p": -0.26, "Si106 2p": 0.11, "O202 1s": 0.01, "O231 1s": -0.02, "Si157 2p": -0.21, "N128 1s": 0.01, "Si114 2p": 0.08}}, {"charge": "−1", "net_spin_moment_mu_B": 0, "Fermi levels at which our DFT code's HSE06 has it lowest of the charges that stayed at the defect, in eV over the valence edge of Si where that layer comes nearest, in a gap of 1.13 eV": [0.62, 1.13], "place": "0.1 Å into the amorphous Si₄O₅N₂ from interface 1", "new_bonds_angstrom": {"Si115–H237": 1.47, "Si117–O199": 1.72}, "broken_bonds_angstrom": {"Si115–O199": 3.11}, "atoms_with_a_hole": [{"atom": "Si115", "which": "bonded to the added H", "place": "1.2 Å into the Si from interface 1", "bonds_angstrom": {"H237": 1.471, "N136": 1.709, "Si100": 2.328, "Si106": 2.345}, "iao_charge": 0.57, "Si 2p shift, eV": {"HSE06": 0.04, "r²SCAN": 0.12, "PBEsol": 0.05}, "parts_of_PBEsol's_shift_eV": {"initial_state": -0.48, "final_state": 0.53}, "change_eV": {"HSE06": -1.38, "r²SCAN": -1.34, "PBEsol": -1.23}, "parts_of_PBEsol's_change_eV": {"initial_state": -1.25, "final_state": 0.02}, "size_check_eV": -0.04}, {"atom": "O199", "which": "2.4 Å from the defect's centre", "place": "0.2 Å into the Si from interface 1", "bonds_angstrom": {"Si182": 1.604, "Si117": 1.723}, "bond_angles_degrees": [149], "iao_charge": -0.92, "O 1s shift, eV": {"HSE06": -1.58, "r²SCAN": -1.58, "PBEsol": -1.44}, "parts_of_PBEsol's_shift_eV": {"initial_state": -0.45, "final_state": -0.99}, "change_eV": {"HSE06": -0.79, "r²SCAN": -0.77, "PBEsol": -0.65}, "parts_of_PBEsol's_change_eV": {"initial_state": -0.63, "final_state": -0.02}, "size_check_eV": -0.02}], "near_atoms_angstrom": {"H237": [0.0, 0.0, 0.0], "Si115": [0.0, 0.75, -1.26], "O199": [-1.45, -1.83, -0.32], "O213": [0.82, -2.18, 0.55], "N136": [-0.08, 2.37, -0.73], "Si182": [-2.64, -1.16, 0.52], "Si178": [0.21, 2.89, 0.85], "O202": [0.6, -0.78, 2.9], "Si117": [-0.25, -3.06, -0.45], "O231": [1.61, 2.28, 1.38], "Si157": [1.35, -1.95, 2.05], "O205": [-3.13, 0.34, 0.14], "Si100": [2.02, 0.45, -2.38], "O188": [-2.17, -1.13, 2.07], "Si106": [-1.85, 0.41, -2.66], "N128": [-1.0, 2.69, 2.03], "Si114": [-3.63, 0.99, -1.31]}, "PBEsol's initial-state changes of the near atoms' lines, with no hole, eV": {"Si115 2p": -1.25, "O199 1s": -0.63, "O213 1s": -0.97, "N136 1s": -0.57, "Si182 2p": -0.73, "Si178 2p": -0.26, "O202 1s": -0.41, "Si117 2p": -0.22, "O231 1s": -0.32, "Si157 2p": -0.67, "O205 1s": -0.27, "Si100 2p": -0.56, "O188 1s": -0.44, "Si106 2p": -0.16, "N128 1s": -0.24, "Si114 2p": -0.23}}], "agreement_of_the_functionals_on_the_changes": {"margin": 0.1, "all methods": {"on_each_atom's_sign": {"agree": 6, "disagree": 0}, "on_each_pair's_order": {"agree": 14, "disagree": 0, "too_close_to_tell": 1}}, "r²SCAN against HSE06": {"on_each_atom's_sign": {"agree": 6, "disagree": 0}, "on_each_pair's_order": {"agree": 15, "disagree": 0}, "mean_difference": -0.02, "mean_absolute_difference_as_percent_of_the_mean_size": 4.6, "mean_absolute_difference_in_changes_between_atoms_as_percent_of_their_mean_size": 5.8}, "PBEsol against HSE06": {"on_each_atom's_sign": {"agree": 6, "disagree": 0}, "on_each_pair's_order": {"agree": 14, "disagree": 0, "too_close_to_tell": 1}, "mean_difference": -0.0133, "mean_absolute_difference_as_percent_of_the_mean_size": 13.8, "mean_absolute_difference_in_changes_between_atoms_as_percent_of_their_mean_size": 15.9}}, "median minutes for one hole on 32 CPUs, with each functional starting from the last one's orbitals": {"PBEsol": 2.9, "r²SCAN": 3.6, "HSE06": 17.1}, "run_times": ["single points of the ground state in VASP, in PBEsol, then r²SCAN, then HSE06, 4 runs (236 to 237 atoms): 1,640 to 3,838 s each on 32 vCPUs (AMD EPYC, Intel Xeon).", "single points with a core hole in VASP, in PBEsol, then r²SCAN, then HSE06, 15 runs (236 to 237 atoms): 923 to 2,686 s each on 32 vCPUs (AMD EPYC, Intel Xeon)."]}